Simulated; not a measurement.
{"formula": "CuZnTi(PO4)3", "space_group": "R3c", "property": "band gap", "method": {"name": "HSE06, without phonons or spin–orbit coupling", "program": "dft", "known_error": "In our tests on nine magnetic oxides of copper, HSE06's gap was always wider than the measured one, by 1.4 eV on average."}, "notes": ["Coordinates of k are in the reciprocal axes of the conventional cell.", "The remaining notes are on the crystal's structure and ground state.", "r²SCAN can choose the wrong magnetic order, or give one to a crystal that really has none."], "structure": {"cell": {"a": 8.504, "c": 20.391}, "sites": [["Cu", "6a", 0, 0, 0.0017], ["Zn", "6a", 0, 0, 0.142], ["Ti", "6a", 0, 0, 0.2876], ["P", "18b", 0.0408, 0.3722, 0.0624], ["O", "18b", 0.0179, 0.1811, 0.0683], ["O", "18b", 0.1336, 0.4684, 0.1248], ["O", "18b", 0.1477, 0.4754, 0.001], ["O", "18b", 0.1692, 0.4827, 0.3866]], "relaxed_in": "r²SCAN", "starting_structure": "a calculated one from the Materials Project"}, "values": {"band_gap_eV": 2.34, "gap_type": "indirect", "valence_top_at": "Γ", "conduction_bottom_at": "zone-boundary point k = (0, 0.5, 1)", "least_direct_gap_eV": 2.46, "least_direct_gap_at": "Γ"}, "ground_state": {"method": "r²SCAN", "program": "dft", "energy_above_hull_meV_per_atom": 62, "band_gap_eV": 1.1, "magnetic_order": "antiferromagnetic"}, "run_times": {"this_property": ["HSE06 single point with band energies (36 atoms, 16 k-points, bands at 3 k-points, spin-polarised): 2.1 min on 16 vCPUs (AMD EPYC)."]}}